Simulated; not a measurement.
{"material": "amorphous SiO₂/largely crystalline HfO₂ with an oxide layer of 50% Ga and 50% Zr", "family": "dipole layers between amorphous silica and largely crystalline hafnia", "design": {"dopant": "Zr", "codopant": "Ga", "share": 50}, "added_cations_1e14_per_cm2": {"Ga": 3.63, "Zr": 3.63}, "method": "Learned potentials made this structure. NEP89 quenched the two films, and PET-MAD relaxed them, and then, with every mass set to 25 u, melted the middle of the stack at 5000 K, held it at 3200 K for 4.5 ps, cooled it to 1400 K in 9 ps and then to 100 K, and relaxed it. r²SCAN at 500 eV (PAW, Γ point, dipole correction) then relaxed it for up to 12 steps, towards 0.12 eV/Å. Atoms tagged 0 stayed where the potentials put them, and those tagged 2 moved as one body. The undoped stacks' and crystalline oxides' values were calculated beforehand in the DFT code, with the same PAW files. A threshold shift is the vacuum step of a blank, which is the same stack with a layer of HfO₂, less this stack's.", "check_against_measurements": "This method missed its check: for six elements, differences between mean shifts were 0.32 V off, where 0.25 was allowed and predicting no change gives 0.44. That supports a large change's direction, and not its size. The other quantities are unchecked. No measured shift was compared for Ga. No measured shift was compared for Zr.", "limits": "There is no silicon channel, gate metal or fixed charge, and the layer was put at the interface by hand. The potentials have no explicit long-range electrostatics. PET-MAD's energies favour large dipoles more than r²SCAN's do, so it probably exaggerates differences between layers. The slab's free faces can set its gap. The melt's height is fixed by an assumed volume for each oxide, which the added thickness mostly repeats.", "note": "This is one small glass. Its step scatters from glass to glass by 0.6 to 1.2 V, depending on the layer, so only the mean of many is a prediction. A state's shares are as the DFT code divides it among the atoms, and another division would give other shares.", "zero_of_the_shifts": "The blank only adds HfO₂ to HfO₂, which should shift nothing, yet its vacuum step lies 0.26 ± 0.05 V from that of the stack with no layer, for an unknown cause. So the zero of these shifts is unsure by about that much, and those from the blank were mostly more negative than the measured ones.", "threshold_shift_of_all_cells_V": {"mean": 0.006, "standard_error": 0.062, "cells": 125, "mean_from_the_stack_with_no_layer": 0.278}, "r2SCAN": {"vacuum_step_hafnia_less_silica_eV": -1.255, "slab_gap_eV": 3.522, "highest_filled_state_shares": {"Si": 0.0, "O": 0.95, "Hf": 0.01, "Zr": 0.03, "Ga": 0.02}, "lowest_empty_state_shares": {"Si": 0.02, "O": 0.5, "Hf": 0.04, "Zr": 0.06, "Ga": 0.37}, "threshold_shift_V": -0.677, "largest_force_left_eV_per_angstrom": 0.11, "dopants": {"Ga": {"effective_coordination_number": 3.8, "oxygen_bond_angstrom": 1.844, "share_of_its_oxygens_on_Si": 0.07, "share_of_its_oxygens_on_Hf": 0.73}, "Zr": {"effective_coordination_number": 4.65, "oxygen_bond_angstrom": 2.029, "share_of_its_oxygens_on_Si": 0.47, "share_of_its_oxygens_on_Hf": 0.29}}, "Si_O_Si_bridges": 44, "oxygens_on_one_Si": 8, "O_O_bonds": 0}, "structure_from_the_learned_potentials": {"cell_angstrom": [10.5, 10.5, 29.0], "elements": "Si O O O O Si Si O O O Si O Si O O Si Si O Si Si O O O O O O O Si O O Si O O O O O O O Si O Si Si O O Si O Si O O O O Si O O O O Si O O O Si O O Si O O Si O O Si Si Si O Hf Hf O O O O O O O O Hf O Hf O O O O O Hf O Hf O Hf O O O O O Hf Hf O O Hf Hf O O O O O Hf Hf O O O O Hf Hf O O O O Hf Hf O O O O Hf Hf O O Hf Hf O Hf Hf O O O Hf O O Zr O Zr O Zr Zr O O O O Ga O O O Ga Ga O O O O Ga", "tags": "0000010110110111001010101011001011000011011001010110110111100001101001002212221211111122212121211221211122121112221111221221121112222221122122111111111111111111111111", "positions_angstrom": [[2.89, 8.423, 5.801], [7.888, 6.806, 6.149], [8.286, 2.009, 7.127], [9.665, 8.575, 5.653], [4.387, 8.602, 5.225], [1.585, 3.939, 13.887], [6.776, 9.222, 8.682], [3.538, 3.18, 10.623], [3.068, 4.186, 13.292], [8.072, 8.752, 7.818], [9.025, 0.227, 12.515], [10.021, 5.488, 10.81], [1.938, 3.24, 6.868], [6.87, 0.192, 9.398], [9.347, 7.125, 12.806], [8.724, 5.858, 9.912], [1.843, 8.073, 8.342], [3.144, 2.26, 6.388], [8.15, 7.898, 11.823], [1.388, 6.0, 6.343], [4.349, 0.454, 10.374], [4.971, 0.527, 5.636], [2.41, 10.146, 12.095], [1.742, 9.541, 5.444], [7.45, 4.961, 10.442], [8.966, 5.626, 8.337], [8.531, 7.413, 10.307], [7.249, 3.439, 9.908], [0.643, 9.047, 7.801], [0.4, 2.81, 6.564], [10.112, 1.965, 10.126], [2.182, 4.626, 6.105], [6.123, 2.413, 10.552], [8.72, 2.8, 9.974], [7.006, 9.18, 5.39], [5.868, 2.868, 6.08], [1.496, 6.551, 7.874], [10.315, 5.756, 6.045], [2.529, 6.778, 10.903], [4.126, 6.882, 11.218], [8.16, 8.385, 6.224], [3.964, 10.48, 11.884], [6.238, 3.395, 13.204], [10.125, 0.452, 6.173], [8.85, 5.644, 6.714], [0.846, 2.92, 10.59], [0.329, 9.528, 6.263], [2.169, 8.018, 9.899], [4.987, 1.571, 8.139], [2.191, 5.324, 10.318], [10.108, 10.087, 13.558], [9.874, 1.693, 7.145], [9.946, 0.891, 11.316], [6.023, 8.255, 9.783], [2.157, 7.042, 5.365], [6.67, 7.289, 12.088], [5.403, 7.908, 11.265], [0.139, 8.878, 18.417], [8.271, 9.484, 11.773], [5.635, 9.435, 7.555], [4.702, 1.822, 6.547], [6.578, 3.609, 8.441], [3.113, 8.473, 7.418], [0.078, 6.063, 12.214], [8.107, 1.31, 13.239], [1.97, 3.516, 8.453], [2.164, 3.723, 10.024], [10.328, 1.296, 8.63], [8.047, 4.34, 6.25], [5.551, 1.158, 9.581], [7.188, 3.207, 6.972], [5.518, 9.542, 5.942], [3.516, 2.099, 21.947], [0.015, 0.629, 23.34], [10.282, 10.409, 19.595], [7.011, 2.099, 21.951], [5.26, 4.586, 23.717], [5.266, 7.028, 23.768], [5.161, 8.683, 20.01], [5.267, 9.836, 23.713], [0.024, 6.415, 17.751], [0.348, 4.797, 13.151], [3.19, 0.855, 17.836], [3.409, 10.058, 19.592], [4.25, 1.208, 12.919], [10.404, 4.752, 19.563], [0.012, 4.627, 21.76], [0.01, 7.35, 21.954], [0.02, 9.878, 21.756], [1.415, 4.499, 15.384], [1.768, 9.833, 23.711], [5.257, 7.366, 18.246], [3.513, 4.628, 21.761], [3.549, 4.886, 19.64], [0.013, 2.102, 21.954], [7.23, 4.699, 19.527], [1.687, 0.678, 19.877], [3.513, 7.348, 21.957], [8.761, 4.586, 23.715], [8.679, 8.853, 20.068], [7.018, 7.346, 21.948], [8.872, 7.616, 18.373], [6.873, 9.435, 15.966], [0.844, 3.912, 17.864], [1.767, 1.775, 23.763], [3.516, 0.629, 23.338], [8.553, 2.196, 17.623], [8.759, 7.031, 23.775], [5.224, 0.725, 19.476], [5.238, 3.53, 20.216], [1.757, 3.401, 20.146], [3.519, 9.873, 21.756], [7.014, 5.88, 23.344], [8.762, 3.216, 22.242], [8.833, 3.443, 20.195], [7.474, 1.041, 16.232], [1.279, 2.351, 13.776], [7.533, 8.775, 14.223], [7.012, 0.631, 23.342], [8.763, 8.466, 22.239], [8.906, 4.243, 17.948], [1.761, 4.583, 23.716], [8.767, 9.839, 23.708], [3.628, 3.384, 18.235], [1.752, 7.417, 18.506], [1.763, 8.464, 22.239], [8.353, 0.757, 19.185], [3.422, 8.794, 17.886], [9.179, 3.005, 15.701], [5.261, 1.78, 23.77], [5.262, 3.218, 22.242], [5.266, 8.464, 22.241], [1.757, 7.025, 23.769], [7.014, 9.876, 21.759], [0.009, 5.879, 23.345], [6.866, 10.045, 19.722], [1.658, 5.933, 19.828], [1.764, 3.217, 22.24], [3.51, 5.878, 23.347], [2.057, 8.568, 20.12], [8.761, 1.779, 23.769], [7.014, 4.624, 21.76], [1.82, 2.259, 18.473], [8.796, 8.418, 16.471], [1.434, 6.957, 12.115], [10.174, 4.704, 16.322], [6.606, 4.118, 15.724], [1.42, 0.383, 13.664], [3.464, 6.318, 18.091], [7.38, 2.591, 14.675], [4.503, 3.105, 12.408], [6.882, 8.906, 18.077], [6.778, 3.002, 18.287], [10.457, 1.397, 18.098], [2.091, 10.134, 15.3], [5.116, 2.407, 18.742], [7.173, 6.233, 17.984], [8.865, 6.097, 19.834], [5.08, 10.117, 15.799], [6.915, 5.823, 16.111], [3.44, 10.123, 16.462], [4.91, 9.19, 12.113], [5.861, 7.371, 16.203], [5.384, 5.904, 19.649], [8.715, 5.963, 15.36], [8.865, 7.703, 14.764]]}, "structure_after_r2SCAN": {"cell_angstrom": [10.5, 10.5, 29.0], "elements": "Si O O O O Si Si O O O Si O Si O O Si Si O Si Si O O O O O O O Si O O Si O O O O O O O Si O Si Si O O Si O Si O O O O Si O O O O Si O O O Si O O Si O O Si O O Si Si Si O Hf Hf O O O O O O O O Hf O Hf O O O O O Hf O Hf O Hf O O O O O Hf Hf O O Hf Hf O O O O O Hf Hf O O O O Hf Hf O O O O Hf Hf O O O O Hf Hf O O Hf Hf O Hf Hf O O O Hf O O Zr O Zr O Zr Zr O O O O Ga O O O Ga Ga O O O O Ga", "tags": "0000010110110111001010101011001011000011011001010110110111100001101001002212221211111122212121211221211122121112221111221221121112222221122122111111111111111111111111", "positions_angstrom": [[2.89, 8.423, 5.801], [7.888, 6.806, 6.149], [8.286, 2.009, 7.127], [9.665, 8.575, 5.653], [4.387, 8.602, 5.225], [1.633, 3.88, 13.884], [6.776, 9.222, 8.682], [3.539, 3.121, 10.624], [3.116, 4.131, 13.288], [8.072, 8.752, 7.818], [9.107, 0.177, 12.515], [10.052, 5.445, 10.799], [1.938, 3.24, 6.868], [6.872, 0.191, 9.396], [9.386, 7.044, 12.826], [8.747, 5.839, 9.919], [1.843, 8.073, 8.342], [3.144, 2.26, 6.388], [8.191, 7.852, 11.866], [1.388, 6.0, 6.343], [4.361, 0.435, 10.371], [4.971, 0.527, 5.636], [2.456, 10.021, 12.074], [1.742, 9.541, 5.444], [7.468, 4.946, 10.446], [8.966, 5.626, 8.337], [8.569, 7.384, 10.344], [7.258, 3.43, 9.905], [0.643, 9.047, 7.801], [0.4, 2.81, 6.564], [10.12, 1.956, 10.123], [2.182, 4.626, 6.105], [6.127, 2.407, 10.551], [8.726, 2.788, 9.974], [7.006, 9.18, 5.39], [5.868, 2.868, 6.08], [1.496, 6.551, 7.874], [10.315, 5.756, 6.045], [2.557, 6.764, 10.899], [4.151, 6.898, 11.217], [8.16, 8.385, 6.224], [3.993, 10.427, 11.872], [6.266, 3.247, 13.248], [10.125, 0.452, 6.173], [8.85, 5.644, 6.714], [0.85, 2.911, 10.588], [0.329, 9.528, 6.263], [2.177, 7.997, 9.896], [4.987, 1.571, 8.139], [2.244, 5.302, 10.317], [10.212, 10.045, 13.535], [9.874, 1.693, 7.145], [9.964, 0.863, 11.291], [6.058, 8.234, 9.78], [2.157, 7.042, 5.365], [6.7, 7.247, 12.093], [5.451, 7.891, 11.266], [0.225, 8.744, 18.458], [8.326, 9.435, 11.806], [5.635, 9.435, 7.555], [4.702, 1.822, 6.547], [6.578, 3.609, 8.441], [3.113, 8.473, 7.418], [0.122, 6.004, 12.205], [8.179, 1.236, 13.263], [1.97, 3.516, 8.453], [2.178, 3.699, 10.026], [10.328, 1.296, 8.63], [8.047, 4.34, 6.25], [5.554, 1.151, 9.577], [7.188, 3.207, 6.972], [5.518, 9.542, 5.942], [3.6, 1.979, 21.97], [0.1, 0.509, 23.363], [10.364, 10.278, 19.62], [7.096, 1.978, 21.974], [5.345, 4.466, 23.739], [5.351, 6.907, 23.79], [5.253, 8.557, 20.03], [5.352, 9.716, 23.736], [0.112, 6.288, 17.759], [0.412, 4.733, 13.125], [3.259, 0.71, 17.852], [3.492, 9.926, 19.614], [4.203, 1.155, 12.928], [10.495, 4.61, 19.585], [0.097, 4.507, 21.782], [0.094, 7.23, 21.977], [0.105, 9.758, 21.778], [1.47, 4.448, 15.379], [1.853, 9.713, 23.733], [5.339, 7.243, 18.264], [3.597, 4.507, 21.784], [3.634, 4.754, 19.66], [0.098, 1.981, 21.976], [7.319, 4.577, 19.547], [1.772, 0.55, 19.908], [3.598, 7.228, 21.98], [8.846, 4.466, 23.738], [8.751, 8.727, 20.087], [7.102, 7.226, 21.971], [8.96, 7.486, 18.394], [6.958, 9.322, 15.988], [0.925, 3.764, 17.874], [1.852, 1.654, 23.786], [3.601, 0.508, 23.361], [8.647, 2.072, 17.658], [8.844, 6.911, 23.797], [5.305, 0.598, 19.496], [5.326, 3.406, 20.238], [1.837, 3.276, 20.163], [3.604, 9.753, 21.779], [7.098, 5.76, 23.366], [8.846, 3.096, 22.265], [8.924, 3.309, 20.213], [7.572, 0.909, 16.265], [1.329, 2.291, 13.782], [7.616, 8.65, 14.24], [7.097, 0.511, 23.365], [8.848, 8.346, 22.262], [8.988, 4.122, 17.979], [1.846, 4.463, 23.738], [8.852, 9.719, 23.73], [3.714, 3.241, 18.268], [1.839, 7.274, 18.528], [1.848, 8.344, 22.262], [8.434, 0.631, 19.213], [3.523, 8.659, 17.893], [9.245, 2.9, 15.73], [5.346, 1.659, 23.792], [5.347, 3.098, 22.264], [5.351, 8.344, 22.263], [1.842, 6.905, 23.792], [7.099, 9.756, 21.781], [0.093, 5.759, 23.368], [6.953, 9.918, 19.745], [1.74, 5.804, 19.847], [1.849, 3.096, 22.262], [3.595, 5.758, 23.369], [2.158, 8.434, 20.132], [8.846, 1.659, 23.792], [7.099, 4.504, 21.783], [1.899, 2.12, 18.498], [8.896, 8.287, 16.487], [1.464, 6.917, 12.113], [10.245, 4.593, 16.353], [6.659, 3.993, 15.758], [1.527, 0.321, 13.659], [3.552, 6.177, 18.121], [7.443, 2.468, 14.724], [4.537, 3.042, 12.402], [6.965, 8.795, 18.082], [6.869, 2.873, 18.32], [10.542, 1.25, 18.123], [2.199, 10.059, 15.29], [5.21, 2.279, 18.77], [7.263, 6.107, 18.009], [8.965, 5.971, 19.85], [5.173, 10.01, 15.818], [6.982, 5.691, 16.146], [3.53, 9.987, 16.479], [5.005, 9.191, 12.11], [5.942, 7.245, 16.231], [5.478, 5.776, 19.658], [8.77, 5.822, 15.379], [8.924, 7.554, 14.794]]}, "run_times": ["melt and quench of 2 cells with the learned potential PET-MAD, 64 runs (166 atoms): 2,154 to 4,766 s each on 4 vCPUs (AMD EPYC, Intel Xeon).", "r²SCAN relaxation, 128 runs (166 atoms): 99 to 749 s each on 16 vCPUs (AMD EPYC, Intel Xeon).", "HSE06 single point, 4 runs (166 atoms): 464 to 892 s each on 16 vCPUs (AMD EPYC, Intel Xeon)."]}